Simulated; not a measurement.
{"material": "amorphous SiO₂/largely crystalline HfO₂ with an oxide layer of 50% Ge and 50% La, at 3.6×10¹⁴ cations/cm²", "family": "thinner and thicker dipole layers between amorphous silica and largely crystalline hafnia", "design": {"dopant": "La", "codopant": "Ge", "share": 50, "cations": 4}, "added_cations_1e14_per_cm2": {"Ge": 1.81, "La": 1.81}, "method": "Learned potentials made this structure. NEP89 quenched the two films, and PET-MAD relaxed them, and then, with every mass set to 25 u, melted the middle of the stack at 5000 K, held it at 3200 K for 4.5 ps, cooled it to 1400 K in 9 ps and then to 100 K, and relaxed it. r²SCAN at 500 eV (PAW, Γ point, dipole correction) then relaxed it for up to 12 steps, towards 0.12 eV/Å. Atoms tagged 0 stayed where the potentials put them, and those tagged 2 moved as one body. The undoped stacks' and crystalline oxides' values were calculated beforehand in the DFT code, with the same PAW files. A threshold shift is the vacuum step of a blank, which is the same stack with a layer of HfO₂, less this stack's. The blank's layer has as many cations as this one. What HSE06 adds to the blank is taken from a blank with eight. No cell was tested for whether bonds still join the silica to the hafnia.", "check_against_measurements": "At this dose the method failed its check. With La, Al and Y, mean shifts from the blank were 0.165 V off, where predicting no shift gives 0.166, though the three came out in the measured order. From the stack with no layer, which wasn't the check's zero, they were 0.05 V off. The measured values were interpolated or scaled from other doses, and the other elements and quantities are unchecked at this one. No measured shift was compared for Ge. Measured with La alone, in other stacks: −55 mV for each 10¹⁴/cm² (Suarez-Segovia et al., IEEE Electron Device Letters), and −0.35 V from a cap of unknown dose (Sato et al., VLSI Symposium 2008).", "limits": "There is no silicon channel, gate metal or fixed charge, and the layer was put at the interface by hand. The potentials have no explicit long-range electrostatics. PET-MAD's energies favour large dipoles more than r²SCAN's do, so it probably exaggerates differences between layers. The slab's free faces can set its gap. The melt's height is fixed by an assumed volume for each oxide, which the added thickness mostly repeats.", "note": "This is one small glass. Its step scatters from glass to glass by 0.6 to 1.2 V, depending on the layer, so only the mean of many is a prediction. A state's shares are as the DFT code divides it among the atoms, and another division would give other shares.", "zero_of_the_shifts": "The blank only adds HfO₂ to HfO₂, which should shift nothing, yet its vacuum step lies 0.21 ± 0.05 V from that of the stack with no layer, for an unknown cause. So the zero of these shifts is unsure by about that much, and those from the blank were mostly more negative than the measured ones.", "threshold_shift_of_all_cells_V": {"mean": -0.225, "standard_error": 0.069, "cells": 127, "mean_from_the_stack_with_no_layer": -0.007}, "r2SCAN": {"vacuum_step_hafnia_less_silica_eV": -0.465, "slab_gap_eV": 4.066, "highest_filled_state_shares": {"O": 0.95, "Si": 0.0, "Hf": 0.05, "Ge": 0.0, "La": 0.0}, "lowest_empty_state_shares": {"O": 0.47, "Si": 0.04, "Hf": 0.17, "Ge": 0.04, "La": 0.27}, "threshold_shift_V": -0.618, "largest_force_left_eV_per_angstrom": 0.162, "dopants": {"Ge": {"effective_coordination_number": 4.24, "oxygen_bond_angstrom": 1.779, "share_of_its_oxygens_on_Si": 0.38, "share_of_its_oxygens_on_Hf": 0.62}, "La": {"effective_coordination_number": 4.74, "oxygen_bond_angstrom": 2.405, "share_of_its_oxygens_on_Si": 0.4, "share_of_its_oxygens_on_Hf": 0.7}}, "Si_O_Si_bridges": 43, "oxygens_on_one_Si": 10, "O_O_bonds": 0}, "structure_from_the_learned_potentials": {"cell_angstrom": [10.5, 10.5, 28.0], "elements": "O O Si Si Si Si O Si O O O Si O O O O O O O O Si Si Si Si O O O O O O O Si O O O O O O Si O Si O O O Si Si Si Si O O Si Si Si O O O Si O O O O O O Si Si Si O O O O O O Hf O O O Hf O Hf O O Hf Hf O Hf O O O O Hf O Hf Hf O O O O O O O O O O O O O O O O Hf O O Hf Hf O Hf O O O O Hf Hf Hf O Hf Hf Hf Hf O O O O O O Hf O O O O Hf Hf O O Hf O O Ge La Ge O O La O O O", "tags": "01000011111001110101001001000010001001101101101111101111101100010011000011211122222122212221112211222121211111121222211212121221121122211211212111111111111", "positions_angstrom": [[1.488, 1.186, 7.025], [3.864, 1.074, 10.464], [5.208, 3.607, 6.369], [2.001, 6.512, 8.59], [0.108, 1.765, 7.719], [2.524, 10.424, 6.799], [0.498, 3.722, 11.116], [7.255, 0.754, 12.1], [3.544, 4.888, 12.814], [3.639, 0.766, 13.243], [6.867, 2.335, 12.007], [10.142, 4.735, 8.019], [2.964, 9.984, 8.318], [9.99, 9.035, 10.331], [4.588, 9.152, 9.907], [8.111, 0.499, 13.448], [0.076, 7.246, 5.225], [10.113, 7.951, 12.889], [6.92, 10.474, 6.238], [5.877, 10.434, 12.468], [5.449, 0.636, 6.571], [6.545, 5.991, 6.511], [4.572, 5.517, 11.748], [3.738, 6.014, 6.234], [5.057, 3.62, 7.985], [6.72, 3.863, 9.937], [7.717, 6.801, 5.755], [5.443, 2.107, 5.892], [2.614, 6.814, 5.401], [1.752, 9.341, 5.867], [2.466, 7.291, 9.95], [5.653, 4.68, 9.049], [9.348, 0.839, 7.21], [1.266, 7.563, 7.594], [8.006, 7.964, 10.934], [9.539, 5.99, 7.199], [3.376, 6.123, 7.819], [5.096, 9.578, 14.934], [9.758, 4.743, 10.819], [9.103, 8.836, 6.34], [5.126, 0.264, 13.856], [0.279, 1.707, 9.37], [10.342, 3.314, 7.239], [9.757, 1.531, 11.912], [7.04, 3.864, 11.516], [9.23, 7.217, 6.155], [3.008, 0.473, 11.742], [7.745, 6.428, 15.465], [4.533, 5.203, 10.13], [9.228, 4.454, 9.313], [0.429, 2.097, 10.959], [4.172, 0.146, 9.196], [3.564, 8.211, 10.755], [8.548, 4.368, 11.821], [10.172, 6.296, 10.94], [2.757, 9.37, 11.644], [9.622, 7.767, 11.371], [7.96, 9.428, 8.435], [1.757, 1.482, 11.696], [7.748, 0.147, 10.69], [6.523, 4.466, 5.943], [3.907, 4.44, 5.806], [3.986, 0.092, 6.052], [8.365, 9.314, 10.01], [1.427, 7.761, 5.977], [8.323, 10.082, 7.008], [6.034, 4.929, 12.219], [4.328, 7.183, 11.816], [5.176, 6.732, 6.044], [1.083, 5.178, 8.63], [6.45, 5.825, 8.161], [5.37, 0.556, 8.191], [10.18, 3.979, 15.488], [7.069, 8.747, 17.786], [7.394, 4.332, 20.952], [9.157, 5.759, 19.125], [5.549, 9.964, 17.153], [0.078, 8.548, 16.959], [7.395, 8.113, 22.331], [0.399, 6.866, 20.75], [3.894, 4.338, 20.962], [5.645, 5.449, 21.236], [3.893, 8.116, 22.337], [8.628, 7.826, 15.477], [5.645, 0.205, 21.244], [0.395, 4.337, 20.962], [9.144, 1.567, 22.724], [2.184, 2.972, 18.761], [2.144, 1.572, 22.731], [3.894, 2.868, 22.355], [5.645, 1.569, 22.722], [0.296, 7.01, 18.559], [7.566, 6.951, 18.706], [2.152, 5.711, 19.068], [2.145, 9.264, 22.768], [2.144, 4.017, 22.775], [10.408, 10.35, 14.464], [9.177, 8.267, 18.954], [9.141, 4.012, 22.773], [0.397, 9.591, 20.952], [3.887, 1.619, 20.768], [5.616, 6.02, 18.995], [2.143, 6.822, 22.715], [7.258, 5.915, 16.993], [7.393, 1.614, 20.766], [0.154, 3.199, 17.26], [5.239, 3.248, 18.807], [8.786, 2.36, 14.963], [8.797, 5.294, 14.937], [5.46, 4.436, 17.342], [7.38, 0.44, 16.518], [3.882, 6.867, 20.751], [8.985, 9.738, 17.593], [0.396, 8.114, 22.336], [5.647, 9.26, 22.763], [2.145, 0.21, 21.249], [7.395, 9.587, 20.945], [4.338, 8.348, 17.232], [6.738, 3.314, 16.36], [3.893, 9.591, 20.952], [2.035, 9.646, 17.144], [0.394, 2.867, 22.356], [3.878, 1.794, 18.593], [9.146, 6.817, 22.703], [0.518, 1.694, 18.634], [9.144, 5.448, 21.235], [2.144, 5.454, 21.24], [3.744, 7.018, 18.654], [5.362, 0.312, 18.941], [5.648, 4.014, 22.774], [2.14, 0.43, 19.073], [0.464, 0.438, 17.085], [5.643, 6.82, 22.702], [0.396, 1.619, 20.769], [7.394, 2.865, 22.352], [2.07, 8.222, 18.583], [9.284, 0.534, 19.044], [9.143, 9.258, 22.761], [1.643, 4.516, 15.284], [10.488, 8.462, 14.786], [9.146, 0.204, 21.245], [0.476, 5.779, 17.033], [7.393, 6.861, 20.748], [2.062, 4.46, 17.363], [0.512, 2.574, 14.13], [3.783, 5.801, 17.004], [7.184, 1.889, 15.53], [4.167, 7.346, 14.91], [9.743, 1.306, 13.72], [3.672, 0.48, 16.934], [3.76, 3.324, 16.601], [2.935, 3.106, 14.173], [2.028, 8.565, 15.33], [5.682, 1.625, 14.58], [6.262, 6.602, 14.806]]}, "structure_after_r2SCAN": {"cell_angstrom": [10.5, 10.5, 28.0], "elements": "O O Si Si Si Si O Si O O O Si O O O O O O O O Si Si Si Si O O O O O O O Si O O O O O O Si O Si O O O Si Si Si Si O O Si Si Si O O O Si O O O O O O Si Si Si O O O O O O Hf O O O Hf O Hf O O Hf Hf O Hf O O O O Hf O Hf Hf O O O O O O O O O O O O O O O O Hf O O Hf Hf O Hf O O O O Hf Hf Hf O Hf Hf Hf Hf O O O O O O Hf O O O O Hf Hf O O Hf O O Ge La Ge O O La O O O", "tags": "01000011111001110101001001000010001001101101101111101111101100010011000011211122222122212221112211222121211111121222211212121221121122211211212111111111111", "positions_angstrom": [[1.488, 1.186, 7.025], [3.673, 1.116, 10.368], [5.208, 3.607, 6.369], [2.001, 6.512, 8.59], [0.108, 1.765, 7.719], [2.524, 10.424, 6.799], [0.427, 3.751, 11.096], [7.112, 0.871, 12.007], [3.413, 4.852, 12.631], [3.339, 1.065, 13.069], [6.823, 2.466, 11.938], [10.142, 4.735, 8.019], [2.964, 9.984, 8.318], [9.91, 9.133, 10.408], [4.582, 9.186, 9.932], [7.86, 0.58, 13.402], [0.076, 7.246, 5.225], [9.958, 7.98, 12.931], [6.92, 10.474, 6.238], [5.619, 10.745, 12.307], [5.449, 0.636, 6.571], [6.545, 5.991, 6.511], [4.516, 5.554, 11.72], [3.738, 6.014, 6.234], [5.057, 3.62, 7.985], [6.76, 3.948, 9.933], [7.717, 6.801, 5.755], [5.443, 2.107, 5.892], [2.614, 6.814, 5.401], [1.752, 9.341, 5.867], [2.442, 7.335, 9.928], [5.653, 4.68, 9.049], [9.348, 0.839, 7.21], [1.266, 7.563, 7.594], [7.946, 7.962, 10.895], [9.539, 5.99, 7.199], [3.376, 6.123, 7.819], [4.822, 10.208, 14.795], [9.738, 4.836, 10.808], [9.103, 8.836, 6.34], [4.864, 0.776, 13.618], [0.147, 1.742, 9.335], [10.342, 3.314, 7.239], [9.445, 1.683, 11.787], [7.02, 3.996, 11.519], [9.23, 7.217, 6.155], [2.785, 0.538, 11.627], [7.206, 6.984, 15.17], [4.53, 5.231, 10.1], [9.212, 4.511, 9.31], [0.203, 2.137, 10.906], [4.172, 0.146, 9.196], [3.528, 8.248, 10.745], [8.526, 4.53, 11.843], [10.179, 6.383, 10.919], [2.733, 9.401, 11.666], [9.549, 7.821, 11.396], [7.96, 9.428, 8.435], [1.425, 1.336, 11.568], [7.576, 0.147, 10.643], [6.523, 4.466, 5.943], [3.907, 4.44, 5.806], [3.986, 0.092, 6.052], [8.292, 9.34, 10.022], [1.427, 7.761, 5.977], [8.323, 10.082, 7.008], [5.99, 5.034, 12.216], [4.247, 7.216, 11.802], [5.176, 6.732, 6.044], [1.083, 5.178, 8.63], [6.45, 5.825, 8.161], [5.37, 0.556, 8.191], [9.621, 4.437, 14.903], [6.476, 9.625, 17.412], [6.734, 5.333, 20.539], [8.59, 6.708, 18.675], [4.958, 10.842, 16.879], [-0.488, 9.545, 16.737], [6.735, 9.114, 21.918], [-0.26, 7.868, 20.336], [3.235, 5.339, 20.548], [4.985, 6.45, 20.822], [3.233, 9.117, 21.924], [8.151, 8.31, 15.331], [4.985, 1.206, 20.83], [-0.265, 5.338, 20.548], [8.484, 2.568, 22.31], [1.51, 3.959, 18.284], [1.484, 2.573, 22.318], [3.234, 3.869, 21.942], [4.985, 2.57, 22.308], [-0.304, 8.0, 18.192], [6.952, 7.85, 18.3], [1.438, 6.64, 18.629], [1.485, 10.265, 22.355], [1.484, 5.018, 22.361], [10.207, 10.566, 14.278], [8.538, 9.208, 18.619], [8.481, 5.014, 22.36], [-0.263, 10.592, 20.538], [3.227, 2.62, 20.355], [4.974, 6.933, 18.615], [1.483, 7.823, 22.301], [6.647, 6.603, 16.706], [6.733, 2.616, 20.353], [-0.543, 4.238, 16.822], [4.66, 4.15, 18.454], [8.249, 2.88, 14.515], [8.221, 5.812, 14.646], [4.895, 5.319, 16.993], [6.793, 1.351, 16.306], [3.223, 7.868, 20.338], [8.368, 10.679, 17.27], [-0.264, 9.115, 21.923], [4.987, 10.261, 22.35], [1.485, 1.211, 20.836], [6.735, 10.588, 20.532], [3.803, 9.246, 17.025], [6.064, 4.149, 15.882], [3.233, 10.592, 20.538], [1.413, 10.59, 16.807], [-0.266, 3.868, 21.942], [3.227, 2.774, 18.166], [8.486, 7.818, 22.29], [-0.141, 2.692, 18.216], [8.485, 6.449, 20.822], [1.484, 6.455, 20.827], [3.085, 7.9, 18.271], [4.682, 1.293, 18.585], [4.988, 5.015, 22.361], [1.492, 1.422, 18.642], [-0.16, 1.451, 16.67], [4.983, 7.821, 22.288], [-0.264, 2.62, 20.355], [6.734, 3.866, 21.938], [1.476, 9.191, 18.279], [8.652, 1.514, 18.656], [8.483, 10.259, 22.348], [1.037, 5.107, 14.822], [10.15, 8.635, 14.836], [8.486, 1.205, 20.831], [0.12, 7.059, 16.396], [6.733, 7.862, 20.334], [1.404, 5.424, 16.846], [0.126, 2.798, 13.978], [3.197, 6.652, 16.597], [6.651, 2.709, 15.21], [3.704, 8.109, 14.62], [9.441, 1.473, 13.61], [3.062, 1.403, 16.458], [3.165, 4.163, 16.309], [2.521, 3.391, 14.143], [1.675, 9.173, 15.268], [5.26, 2.24, 14.196], [5.762, 7.179, 14.454]]}, "run_times": ["melt and quench of 2 cells with the learned potential PET-MAD, 64 runs (155 atoms): 2,180 to 5,433 s each on 4 vCPUs (AMD EPYC, Intel Xeon).", "r²SCAN relaxation, 128 runs (155 atoms): 104 to 811 s each on 16 vCPUs (AMD EPYC, Intel Xeon).", "HSE06 single point, 4 runs (155 atoms): 494 to 588 s each on 16 vCPUs (AMD EPYC)."]}